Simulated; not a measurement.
{"formula": "Na2LiNi3O6", "space_group": "P-1", "property": "orbital make-up of the electronic states", "method": {"name": "r²SCAN+U (U = 2.4 eV on Ni), with Löwdin's projections of the states", "program": "our DFT code", "known_error": "In our tests on eleven compounds of Cr to Ni, VASP's U, which acts on other orbitals than our DFT code's, gave the d states 1 to 9 points more of the valence edge, in one made the lowest empty state another band's, and moved the d states' centre up by up to 0.4 eV and the anion's p down by up to 0.6 in the five where those were compared, while another choice of orbitals often changes a share by 10 to 60% of itself."}, "notes": ["Our DFT code projects the states on free atoms' orbitals, made orthogonal by Löwdin's method, and our own script averages over energy, so counts and shares are approximate.", "A shell's centre is the mean energy of the middle 80% of its filled states, over all its element's atoms, and its marks are the means around their 10% and 90% points. Its count includes its share of the bonds, so a formally empty shell has one too.", "What a shell has below the lowest energy that is counted, as in the 2s bands of N, O and F, is left out, so its count can be short.", "Energies are from the valence-band top, and states are counted down to −12 eV. A shell may have gaps between its marks, so its centre is a mean and needn't be a level. Weight in a distant band can pull a mark far out, and the centre too.", "The U lowers the filled states of the shell that it acts on and raises the empty ones, so these figures depend on its size.", "The shares of the highest filled and the lowest empty state are means over any states that are degenerate with them. Those within 0.3 eV can differ, since a flatter band nearby can outweigh that state.", "The rest of the states lies in shells that aren't named, such as most elements' outer s, or in no orbital, as between the atoms. Most metals' empty p shells aren't projected on, so their neighbours' counts and shares take in part of that weight.", "The remaining notes are on the crystal's structure and ground state.", "In our tests on oxides, the gap in r²SCAN with a U missed measured ones by 0.5 eV on average, and was about as often too wide as too narrow.", "r²SCAN+U can choose the wrong magnetic order, or give one to a crystal that really has none."], "caution": "The crystal's structure or ground state is in some doubt; see the notes after the results.", "values": {"filled_shells": {"Ni 3d": {"electrons_per_atom": 8.1, "centre_eV": -3.6, "lower_mark_eV": -5.8, "upper_mark_eV": -1.5}, "O 2p": {"electrons_per_atom": 5.1, "centre_eV": -3.22, "lower_mark_eV": -5.7, "upper_mark_eV": -1.0}}, "shares_within_0.3_eV_of_the_valence_band_top_percent": {"O 2p": 69, "Ni 3d": 29, "the rest": 2}, "shares_within_0.3_eV_of_the_conduction_band_bottom_percent": {"O 2p": 52, "Ni 3d": 42, "the rest": 6}, "shares_of_the_highest_filled_state_percent": {"O 2p": 70, "Ni 3d": 29, "the rest": 1}, "shares_of_the_lowest_empty_state_percent": {"O 2p": 47, "Ni 3d": 44, "the rest": 9}}, "structure": {"cell": {"a": 2.987, "b": 6.116, "c": 6.637, "alpha": 72.23, "beta": 77.99, "gamma": 86.25}, "sites": [["Na", "2i", 0.3336, 0.6688, 0.3314], ["Li", "1a", 0, 0, 0], ["Ni", "1c", 0, 0.5, 0], ["Ni", "2i", 0.3308, 0.1635, 0.3322], ["O", "2i", 0.1266, 0.6068, 0.6965], ["O", "2i", 0.2045, 0.0607, 0.6435], ["O", "2i", 0.4534, 0.2598, 0.0262]], "relaxed_in": "r²SCAN+U (U = 2.4 eV on Ni)", "starting_structure": "a calculated one from the Materials Project"}, "ground_state": {"method": "r²SCAN+U", "program": "our DFT code", "energy_above_hull_meV_per_atom": 20, "magnetic_order": "antiferromagnetic"}, "notes_on_the_results": {"notes": ["The remaining notes are on the crystal's structure and ground state.", "The electrons with a U may settle in several states, and this is the lowest that a search found in this cell."]}, "run_times": {"this_property": ["Our DFT code, r²SCAN+U single point with density of states (24 atoms, 5×5×5 k-mesh, 900-point k-mesh for the density of states, spin-polarised): 9.5 min on 16 vCPUs (AMD EPYC)."]}}